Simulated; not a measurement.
{"material": "amorphous SiO₂/largely crystalline HfO₂ with an oxide layer of 50% Tm and 50% Y", "family": "dipole layers between amorphous silica and largely crystalline hafnia", "design": {"dopant": "Y", "codopant": "Tm", "share": 50}, "added_cations_1e14_per_cm2": {"Tm": 3.63, "Y": 3.63}, "method": "Learned potentials made this structure. NEP89 quenched the two films, and PET-MAD relaxed them, and then, with every mass set to 25 u, melted the middle of the stack at 5000 K, held it at 3200 K for 4.5 ps, cooled it to 1400 K in 9 ps and then to 100 K, and relaxed it. r²SCAN in our DFT code at 500 eV (PAW, Γ point, dipole correction) then relaxed it for up to 12 steps, towards 0.12 eV/Å. Atoms tagged 0 stayed where the potentials put them, and those tagged 2 moved as one body. The undoped stacks' and crystalline oxides' values were calculated beforehand in our DFT code, with the same PAW files. A threshold shift is the vacuum step of a blank, which is the same stack with a layer of HfO₂, less this stack's. The learned potential is poor for open 4f shells, so it melted Lu in place of Tm, and only the DFT relaxation tells the two apart. There Tm is trivalent, with its 4f electrons held in the core, so their levels are left out of the gap.", "check_against_measurements": "This method missed its check: for six elements, differences between mean shifts were 0.32 V off, where 0.25 was allowed and predicting no change gives 0.44. That supports a large change's direction, and not its size. The other quantities are unchecked. No measured shift was compared for Tm. Measured with Y alone, in other stacks: −0.14 V for 0.1 nm of its oxide, and −0.22 V for 0.7 nm (Zheng et al., IEEE Transactions on Electron Devices, 2022).", "limits": "There is no silicon channel, gate metal or fixed charge, and the layer was put at the interface by hand. The potentials have no explicit long-range electrostatics. PET-MAD's energies favour large dipoles more than r²SCAN's do, so it probably exaggerates differences between layers. The slab's free faces can set its gap. The melt's height is fixed by an assumed volume for each oxide, which the added thickness mostly repeats.", "note": "This is one small glass. Its step scatters from glass to glass by 0.6 to 1.2 V, depending on the layer, so only the mean of many is a prediction. A state's shares are as our DFT code divides it among the atoms, and another division would give other shares.", "caution": "Some of these results are doubtful; see the notes after them.", "zero_of_the_shifts": "The blank only adds HfO₂ to HfO₂, which should shift nothing, yet its vacuum step lies 0.26 ± 0.05 V from that of the stack with no layer, for an unknown cause. So the zero of these shifts is unsure by about that much, and those from the blank were mostly more negative than the measured ones.", "threshold_shift_of_all_cells_V": {"mean": -0.305, "standard_error": 0.077, "cells": 127, "mean_from_the_stack_with_no_layer": -0.043}, "r2SCAN": {"vacuum_step_hafnia_less_silica_eV": -1.695, "slab_gap_eV": 4.142, "highest_filled_state_shares": {"O": 0.96, "Si": 0.01, "Hf": 0.02, "Tm": 0.01, "Y": 0.01}, "lowest_empty_state_shares": {"O": 0.4, "Si": 0.0, "Hf": 0.59, "Tm": 0.0, "Y": 0.0}, "threshold_shift_V": -0.13, "largest_force_left_eV_per_angstrom": 0.187, "dopants": {"Tm": {"effective_coordination_number": 4.79, "oxygen_bond_angstrom": 2.193, "share_of_its_oxygens_on_Si": 0.47, "share_of_its_oxygens_on_Hf": 0.58}, "Y": {"effective_coordination_number": 5.23, "oxygen_bond_angstrom": 2.261, "share_of_its_oxygens_on_Si": 0.32, "share_of_its_oxygens_on_Hf": 0.74}}, "Si_O_Si_bridges": 43, "oxygens_on_one_Si": 10, "O_O_bonds": 0}, "structure_from_the_learned_potentials": {"cell_angstrom": [10.5, 10.5, 29.0], "elements": "O Si O O O O O O Si Si O O O Si O O O Si O O Si O O O Si Si O Si Si Si Si O O O O O O Si Si O Si O Si O O O O O Si Si O O O Si O O O Si O O Si O Si O O Si Si O O O O O Hf O O O Hf O O O O O O O O O Hf O Hf O O O O O O O Hf O O O O O Hf O Hf O O O Hf O Hf Hf Hf O O O Hf O Hf Hf O O O Hf Hf O Hf O Hf O O Hf O O O Hf O Hf Hf Hf O Hf O O Tm Y O O Y O Tm O O Tm O Tm Y O O O O O O Y", "tags": "11000011000111110101000110110001100010001001010111000100100101010110100021211122221122221212212211122111121222221212111121122122212211111212211111111111111111111111", "positions_angstrom": [[1.378, 1.003, 18.473], [0.627, 1.336, 9.265], [7.84, 9.416, 5.601], [8.157, 5.403, 7.39], [1.144, 0.239, 5.848], [3.814, 4.537, 5.588], [7.495, 8.904, 10.148], [6.751, 0.858, 9.663], [5.002, 1.686, 6.123], [2.759, 5.348, 6.551], [5.724, 2.92, 5.378], [4.0, 4.633, 11.65], [4.958, 9.36, 10.007], [4.673, 9.11, 11.589], [8.574, 6.784, 11.452], [8.928, 9.115, 12.505], [7.448, 3.324, 8.899], [9.491, 5.48, 11.144], [1.737, 1.59, 7.97], [4.488, 7.465, 11.813], [8.158, 5.497, 5.763], [0.932, 2.723, 5.65], [3.029, 6.828, 5.97], [9.337, 5.181, 9.57], [8.606, 8.821, 14.088], [9.995, 9.21, 8.653], [9.996, 8.585, 10.134], [9.677, 2.647, 11.603], [6.322, 9.556, 6.167], [4.019, 7.942, 6.585], [8.679, 4.283, 8.441], [5.385, 5.811, 9.905], [9.899, 8.373, 15.068], [1.177, 5.092, 6.45], [6.14, 9.698, 7.785], [0.122, 8.522, 5.605], [3.884, 9.465, 20.164], [4.744, 5.787, 8.447], [5.435, 4.437, 5.832], [9.903, 0.354, 8.703], [5.081, 5.975, 11.504], [5.652, 0.36, 5.507], [0.051, 3.935, 6.228], [0.511, 5.667, 11.564], [9.838, 3.474, 7.622], [5.16, 2.857, 10.089], [8.956, 8.503, 7.641], [1.467, 0.703, 10.549], [2.359, 0.73, 11.931], [6.231, 2.256, 9.026], [4.578, 7.365, 8.022], [5.369, 8.294, 5.753], [9.338, 4.465, 5.274], [8.707, 8.348, 11.087], [8.583, 6.984, 5.363], [2.973, 9.179, 6.494], [5.325, 0.421, 15.139], [1.333, 9.26, 6.452], [5.412, 1.902, 7.669], [10.306, 2.549, 10.032], [9.041, 8.372, 6.019], [5.23, 5.32, 15.269], [1.845, 1.586, 6.35], [9.384, 0.084, 17.752], [5.596, 4.886, 7.394], [4.61, 3.066, 11.58], [6.369, 9.797, 9.382], [3.397, 1.702, 5.941], [3.226, 2.199, 11.813], [3.217, 5.222, 8.134], [0.969, 8.95, 8.008], [6.674, 5.241, 5.133], [6.386, 7.713, 23.44], [9.126, 7.678, 18.175], [10.343, 5.974, 23.814], [9.101, 5.969, 20.221], [7.787, 9.263, 18.418], [1.149, 6.128, 20.044], [2.284, 9.47, 23.861], [5.089, 9.462, 23.81], [2.603, 4.215, 22.037], [10.384, 4.226, 21.85], [6.407, 9.328, 19.9], [7.336, 2.327, 14.949], [2.285, 5.964, 23.855], [7.859, 0.716, 22.049], [6.385, 0.713, 23.437], [7.531, 9.466, 23.867], [10.475, 7.741, 19.74], [10.39, 0.717, 21.854], [2.031, 9.944, 16.345], [10.335, 2.477, 23.804], [2.609, 0.715, 22.046], [1.892, 5.638, 16.633], [5.14, 7.707, 21.852], [7.862, 7.72, 22.056], [2.511, 9.452, 18.363], [9.763, 4.985, 17.972], [7.411, 7.798, 14.186], [5.132, 4.212, 21.844], [2.279, 2.469, 23.856], [1.137, 9.434, 19.872], [5.236, 0.504, 19.64], [9.1, 9.47, 20.167], [2.512, 5.989, 18.555], [10.392, 7.731, 21.861], [5.823, 9.818, 12.447], [7.856, 4.221, 22.044], [3.723, 5.964, 22.327], [7.526, 2.466, 23.855], [8.974, 5.97, 22.34], [1.135, 4.218, 23.434], [3.376, 4.631, 15.69], [5.138, 0.709, 21.849], [8.588, 1.538, 11.908], [5.088, 5.958, 23.806], [5.211, 7.638, 19.723], [2.438, 4.837, 14.074], [6.902, 0.768, 16.16], [7.843, 5.763, 18.463], [5.084, 2.465, 23.803], [4.055, 4.573, 17.983], [3.155, 2.633, 15.983], [1.141, 7.72, 23.444], [1.136, 0.719, 23.438], [6.415, 6.006, 20.073], [3.725, 9.466, 22.332], [7.531, 5.963, 23.865], [8.969, 2.47, 22.33], [3.75, 7.72, 18.227], [10.341, 9.478, 23.825], [3.72, 2.466, 22.326], [6.712, 0.792, 18.231], [8.0, 5.983, 16.332], [4.403, 2.434, 19.989], [10.457, 4.339, 19.739], [1.174, 7.703, 17.993], [6.381, 4.214, 23.432], [10.322, 0.61, 19.612], [8.978, 9.47, 22.344], [2.61, 7.718, 22.049], [5.288, 4.368, 19.659], [3.897, 5.964, 20.19], [9.597, 2.465, 20.089], [3.266, 0.694, 15.122], [6.32, 7.269, 15.886], [8.4, 10.42, 14.618], [1.91, 0.661, 13.504], [6.825, 4.312, 14.058], [6.858, 4.035, 18.537], [7.002, 0.948, 13.046], [6.541, 7.451, 18.124], [3.274, 9.886, 11.859], [10.261, 6.595, 16.562], [5.684, 2.751, 12.743], [1.826, 4.266, 12.255], [10.459, 10.334, 15.861], [7.16, 9.297, 16.53], [0.48, 2.728, 12.529], [6.257, 5.557, 12.46], [3.989, 0.415, 18.056], [1.718, 3.958, 19.004], [8.868, 4.12, 11.863], [2.965, 2.444, 18.181]]}, "structure_after_r2SCAN": {"cell_angstrom": [10.5, 10.5, 29.0], "elements": "O Si O O O O O O Si Si O O O Si O O O Si O O Si O O O Si Si O Si Si Si Si O O O O O O Si Si O Si O Si O O O O O Si Si O O O Si O O O Si O O Si O Si O O Si Si O O O O O Hf O O O Hf O O O O O O O O O Hf O Hf O O O O O O O Hf O O O O O Hf O Hf O O O Hf O Hf Hf Hf O O O Hf O Hf Hf O O O Hf Hf O Hf O Hf O O Hf O O O Hf O Hf Hf Hf O Hf O O Tm Y O O Y O Tm O O Tm O Tm Y O O O O O O Y", "tags": "11000011000111110101000110110001100010001001010111000100100101010110100021211122221122221212212211122111121222221212111121122122212211111212211111111111111111111111", "positions_angstrom": [[0.798, 0.731, 17.423], [0.633, 1.323, 9.248], [7.84, 9.416, 5.601], [8.157, 5.403, 7.39], [1.144, 0.239, 5.848], [3.814, 4.537, 5.588], [7.388, 8.91, 10.046], [6.663, 0.886, 9.719], [5.002, 1.686, 6.123], [2.759, 5.348, 6.551], [5.724, 2.92, 5.378], [3.926, 4.611, 11.482], [4.818, 9.479, 10.011], [4.598, 9.063, 11.573], [8.267, 6.745, 11.239], [8.911, 9.093, 12.296], [7.448, 3.324, 8.899], [9.273, 5.483, 11.147], [1.737, 1.59, 7.97], [4.241, 7.444, 11.67], [8.158, 5.497, 5.763], [0.932, 2.723, 5.65], [3.029, 6.828, 5.97], [9.395, 5.123, 9.578], [8.673, 8.74, 13.868], [9.995, 9.21, 8.653], [9.928, 8.48, 10.066], [9.603, 2.654, 11.578], [6.322, 9.556, 6.167], [4.019, 7.942, 6.585], [8.679, 4.283, 8.441], [5.404, 5.826, 9.903], [10.007, 8.365, 14.755], [1.177, 5.092, 6.45], [6.14, 9.698, 7.785], [0.122, 8.522, 5.605], [3.512, 9.05, 19.488], [4.744, 5.787, 8.447], [5.435, 4.437, 5.832], [9.903, 0.354, 8.703], [4.963, 5.97, 11.479], [5.652, 0.36, 5.507], [0.051, 3.935, 6.228], [0.202, 5.798, 11.759], [9.838, 3.474, 7.622], [5.038, 2.878, 9.98], [8.956, 8.503, 7.641], [1.465, 0.587, 10.487], [2.226, 0.725, 11.918], [6.199, 2.284, 9.023], [4.578, 7.365, 8.022], [5.369, 8.294, 5.753], [9.338, 4.465, 5.274], [8.581, 8.292, 10.942], [8.583, 6.984, 5.363], [2.973, 9.179, 6.494], [5.449, 0.624, 14.701], [1.333, 9.26, 6.452], [5.412, 1.902, 7.669], [10.398, 2.565, 10.053], [9.041, 8.372, 6.019], [5.037, 5.012, 15.04], [1.845, 1.586, 6.35], [8.858, -0.162, 17.085], [5.596, 4.886, 7.394], [4.494, 3.043, 11.482], [6.262, 9.839, 9.374], [3.397, 1.702, 5.941], [3.095, 2.188, 11.764], [3.217, 5.222, 8.134], [0.969, 8.95, 8.008], [6.674, 5.241, 5.133], [6.004, 7.337, 22.762], [8.804, 7.325, 17.478], [9.96, 5.598, 23.136], [8.717, 5.614, 19.532], [7.413, 8.84, 17.767], [0.759, 5.76, 19.442], [1.902, 9.095, 23.183], [4.707, 9.086, 23.132], [2.221, 3.839, 21.359], [10.001, 3.85, 21.173], [6.027, 8.902, 19.231], [7.518, 2.23, 14.709], [1.903, 5.589, 23.177], [7.476, 0.34, 21.372], [6.002, 0.338, 22.759], [7.148, 9.091, 23.189], [10.122, 7.398, 19.067], [10.007, 0.341, 21.176], [2.023, 9.477, 15.714], [9.953, 2.102, 23.127], [2.226, 0.34, 21.368], [1.564, 5.174, 16.086], [4.757, 7.331, 21.174], [7.479, 7.344, 21.378], [2.266, 8.96, 17.672], [9.456, 4.662, 17.295], [7.66, 7.552, 13.953], [4.75, 3.836, 21.166], [1.896, 2.094, 23.178], [0.758, 9.172, 19.052], [4.882, 0.131, 19.024], [8.746, 9.107, 19.486], [2.133, 5.561, 17.985], [10.009, 7.356, 21.183], [5.851, 9.507, 12.449], [7.473, 3.846, 21.366], [3.341, 5.588, 21.649], [7.144, 2.091, 23.178], [8.591, 5.594, 21.662], [0.753, 3.843, 22.756], [3.208, 4.288, 15.23], [4.756, 0.333, 21.171], [8.59, 1.476, 11.796], [4.706, 5.582, 23.128], [4.883, 7.22, 19.042], [2.449, 4.891, 13.619], [7.009, 0.681, 15.894], [7.501, 5.36, 17.728], [4.702, 2.089, 23.125], [3.688, 4.134, 17.415], [2.925, 2.277, 15.414], [0.759, 7.344, 22.766], [0.753, 0.343, 22.761], [6.072, 5.606, 19.363], [3.342, 9.09, 21.655], [7.149, 5.587, 23.187], [8.586, 2.095, 21.653], [3.44, 7.272, 17.556], [9.958, 9.102, 23.147], [3.337, 2.09, 21.648], [6.439, 0.559, 17.875], [7.7, 5.53, 15.622], [3.997, 2.047, 19.369], [10.06, 3.977, 19.074], [0.883, 7.274, 17.393], [5.999, 3.838, 22.754], [9.891, 0.267, 18.821], [8.595, 9.094, 21.667], [2.227, 7.342, 21.371], [4.961, 3.949, 19.008], [3.557, 5.568, 19.547], [9.214, 2.1, 19.409], [3.396, 0.326, 14.702], [6.052, 7.06, 15.144], [8.339, 10.285, 14.391], [1.558, 0.589, 13.397], [6.851, 4.167, 13.982], [6.53, 3.62, 17.858], [6.917, 0.852, 12.865], [6.23, 7.046, 17.402], [3.344, 10.006, 12.125], [10.041, 6.311, 15.884], [5.615, 2.686, 12.567], [1.663, 4.334, 11.893], [10.613, 10.454, 15.287], [6.583, 9.13, 16.004], [0.348, 2.861, 12.554], [6.032, 5.702, 12.6], [3.649, 0.075, 17.411], [1.352, 3.558, 18.465], [8.663, 4.079, 11.791], [2.558, 2.062, 17.564]]}, "notes_on_the_results": {"known_limit": "Where our DFT code holds a lanthanide's 4f shell in the core, it uses pslibrary's PAW files with an added f projector. That projector was set by agreement with VASP, so a repeat in VASP isn't wholly independent. "}, "run_times": ["melt and quench of 2 cells with the learned potential PET-MAD, 64 runs (164 atoms): 2,358 to 5,002 s each on 4 vCPUs (AMD EPYC, Intel Xeon).", "r²SCAN relaxation in our DFT code, 128 runs (164 atoms): 153 to 1,364 s each on 16 vCPUs (AMD EPYC, Intel Xeon).", "HSE06 single point in our DFT code, 4 runs (164 atoms): 832 to 1,126 s each on 16 vCPUs (AMD EPYC, Intel Xeon)."]}